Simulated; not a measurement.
{"material": "amorphous Si₀.₉Hf₀.₁O₂ on monolayer MoTe₂", "family": "amorphous insulators on monolayer channels", "design": {"channel": "MoTe2", "host": "Si", "guest": "Hf", "share": 0.1, "nitrogen": 0}, "what": "one periodic stack of amorphous Si₀.₉Hf₀.₁O₂ and monolayer MoTe₂, with two interfaces", "formula": "Hf5Mo12H8O108Si47Te24", "method": "A stack is periodic, with one perfect trigonal prismatic sheet of 12 formula units between the two faces of a film of the insulator. The film was melted and quenched alone by the learned potential PET-MAD, with every mass set to 25 u, and four hydrogens on each face, which extra anions balance (two H₂O in an oxide). Restraints kept it within 21 Å, the anions apart, and each hydrogen on an anion near its face. That potential, with D3's dispersion, laid the sheet on the film and set the stack's height. Then r²SCAN+rVV10 relaxed its atoms for up to about eight steps at Γ, and r²SCAN at one other k-point lined up the sheet and the film's middle by the potentials at their atoms. The insulator's edges are medians over 6 cells of the glass alone, which PET-MAD quenched and r²SCAN relaxed. They are from PBE0 with 1/ε∞ of exact exchange, in one snapshot of PET-MAD's zero-point and 300 K vibrations. The sheet is cut from the 2H crystal, as r²SCAN+rVV10 relaxes that. Its edges are the free sheet's in HSE06, each moved as spin–orbit coupling moves r²SCAN's. The code is our DFT code, but for the crystal, the spin–orbit shifts and the glass's ε∞, which are VASP's.", "check_against_measurements": {"summary": "This method failed its check, against 20 barriers for holes by photoemission on MoS₂ and WS₂ of one or more layers. A change of insulator was 1.31 eV off (root mean square), where 0.5 was allowed and predicting no change gives 1.28. The values were 1.0 eV off, and the worst, one each of TiO₂ and ZnO, 2.5 eV. Three changes of channel on silica were 0.95 eV off, against 0.57. Six conduction edges by internal photoemission were from 0.4 eV too low to 1.4 eV too high. These figures are from before hydrogen was tethered to the anions in the melt. The channel's gap, which the barrier for electrons subtracts, is unchecked, as are the density, the permittivity and the bonds.", "properties": {}}, "caveats": ["The barriers rest on the dipoles of the film's faces, which the potential and the assumed amount of hydrogen set, and the standard errors leave that out. The potential feels no long-range field, and nothing keeps a film unpolarised. So a stack's barriers are for the film's middle, between faces whose own can differ by 2 eV. An insulator that is grown on a sheet may meet it quite differently, and its screening of the sheet's gap isn't included.", "A stack has a gap if r²SCAN gives it over 0.3 eV at its one k-point. The others are averaged in, and the mean is unsound if they are the majority.", "By our own rule, a cell is partly crystallised if its cations' strongest Bragg peak is over half a perfect crystal's. Glassy ones have 0.15 to 0.4 of it, and some lie between.", "The hybrid's gaps of these glasses can miss those of real films by about 2 eV either way. Silica's is 9.9 eV against a measured 8.9 (Afanas'ev and Stesmans, 2000).", "The quick quench leaves defects in some films, such as molecules of water, or silicon with under four anions."], "against_photoemission": "This very pair wasn't compared. In the check's SiO₂ on multilayer MoTe₂, the insulator's conduction edge over the channel's valence edge is 0.28 eV below one group's measured value. This design may miss by another amount.", "this_stack": {"electron_barrier_ev": 2.605, "hole_barrier_ev": 5.154, "r2scan_gap_at_one_k_point_ev": 1.529}, "mean_of_all_stacks": {"electron_barrier_ev": 2.294, "hole_barrier_ev": 5.465, "percent_with_a_gap": 100.0}, "partly_crystallised": false, "strongest_bragg_peak_of_the_cations": 0.198, "closest_pair_across_without_hydrogen": {"atoms": "Te–O", "angstrom": 3.17}, "hydrogens_on_no_anion": 0, "quench_ps": 13.8, "structure_from_learned_potential": {"lattice_angstrom": [[12.271, 0.0, 0.0], [-6.135, 10.627, 0.0], [0.0, 0.0, 28.655]], "sites_fractional": [["Mo", 0.1835, 0.6733, 0.059], ["Te", 0.8484, 0.3375, 0.9966], ["Te", 0.8478, 0.3384, 0.1208], ["Mo", 0.3487, 0.0068, 0.0579], ["Te", 0.0173, 0.6735, 0.9967], ["Te", 0.0154, 0.6735, 0.1209], ["Mo", 0.1822, 0.1737, 0.0578], ["Te", 0.8489, 0.8395, 0.9946], ["Te", 0.8487, 0.8396, 0.1198], ["Mo", 0.3494, 0.507, 0.0581], ["Te", 0.0159, 0.1738, 0.995], ["Te", 0.0144, 0.1716, 0.1205], ["Mo", 0.5162, 0.8408, 0.0577], ["Te", 0.1826, 0.5067, 0.9956], ["Te", 0.1833, 0.5064, 0.1213], ["Mo", 0.5146, 0.3391, 0.0582], ["Te", 0.1824, 0.0072, 0.9951], ["Te", 0.1821, 0.0071, 0.1206], ["Mo", 0.6823, 0.6735, 0.0576], ["Te", 0.349, 0.3403, 0.9951], ["Te", 0.3485, 0.3399, 0.1208], ["Mo", 0.8482, 0.0062, 0.0573], ["Te", 0.5157, 0.6735, 0.9952], ["Te", 0.5171, 0.6753, 0.1201], ["Mo", 0.6802, 0.1713, 0.058], ["Te", 0.3482, 0.8392, 0.9955], ["Te", 0.3505, 0.8413, 0.1211], ["Mo", 0.8483, 0.5062, 0.0586], ["Te", 0.5147, 0.1728, 0.995], ["Te", 0.5148, 0.1726, 0.1206], ["Mo", 0.0159, 0.8408, 0.0578], ["Te", 0.6811, 0.5052, 0.9959], ["Te", 0.6812, 0.5066, 0.1207], ["Mo", 0.0168, 0.34, 0.0585], ["Te", 0.6815, 0.0058, 0.9946], ["Te", 0.6825, 0.0062, 0.1204], ["O", 0.0847, 0.2843, 0.4304], ["O", 0.3547, 0.5033, 0.8002], ["O", 0.7655, 0.0153, 0.3922], ["O", 0.1352, 0.5139, 0.3684], ["Hf", 0.0949, 0.3357, 0.3672], ["Hf", 0.7234, 0.3277, 0.4497], ["Si", 0.6058, 0.6167, 0.8594], ["Si", 0.8699, 0.5226, 0.3325], ["O", 0.2162, 0.7085, 0.7818], ["O", 0.242, 0.39, 0.8815], ["O", 0.274, 0.4151, 0.7041], ["O", 0.9245, 0.1845, 0.6076], ["O", 0.9322, 0.9554, 0.3553], ["O", 0.8537, 0.5197, 0.5841], ["O", 0.6546, 0.0818, 0.713], ["O", 0.0835, 0.3058, 0.7556], ["Si", 0.8551, 0.0304, 0.3484], ["O", 0.0009, 0.7222, 0.5521], ["O", 0.2597, 0.6062, 0.8565], ["O", 0.5803, 0.7926, 0.4141], ["Si", 0.2256, 0.6598, 0.3831], ["Si", 0.4112, 0.4834, 0.6805], ["Si", 0.8621, 0.0731, 0.646], ["Si", 0.6018, 0.994, 0.6661], ["O", 0.6041, 0.7619, 0.2541], ["O", 0.7021, 0.328, 0.8535], ["Si", 0.0677, 0.7774, 0.2818], ["O", 0.4386, 0.5896, 0.3123], ["O", 0.8189, 0.9397, 0.2173], ["O", 0.8581, 0.278, 0.7597], ["O", 0.5754, 0.1812, 0.4748], ["Si", 0.285, 0.3841, 0.5567], ["O", 0.1735, 0.1536, 0.4749], ["Hf", 0.2755, 0.9537, 0.6461], ["Si", 0.3303, 0.5216, 0.8544], ["O", 0.9516, 0.8072, 0.8659], ["Si", 0.4513, 0.6685, 0.4308], ["O", 0.6452, 0.5138, 0.8759], ["O", 0.463, 0.6474, 0.4848], ["O", 0.7393, 0.5263, 0.3328], ["O", 0.4901, 0.8577, 0.6804], ["O", 0.1737, 0.3325, 0.5954], ["O", 0.303, 0.746, 0.3394], ["O", 0.0338, 0.7873, 0.7848], ["O", 0.8758, 0.417, 0.4914], ["Si", 0.131, 0.3059, 0.7029], ["Si", 0.5783, 0.0549, 0.2696], ["Si", 0.3162, 0.8064, 0.5442], ["O", 0.5663, 0.9833, 0.4474], ["O", 0.3789, 0.1337, 0.6496], ["O", 0.9792, 0.6352, 0.3025], ["Si", 0.1937, 0.7165, 0.7259], ["O", 0.9538, 0.7682, 0.3929], ["O", 0.8783, 0.1261, 0.6995], ["O", 0.8654, 0.6792, 0.7209], ["O", 0.7794, 0.0486, 0.7845], ["O", 0.2022, 0.7933, 0.2666], ["O", 0.6297, 0.4043, 0.6225], ["O", 0.0508, 0.4701, 0.8077], ["O", 0.9705, 0.6601, 0.4683], ["Si", 0.9971, 0.6718, 0.4123], ["Si", 0.9037, 0.6711, 0.5967], ["O", 0.9626, 0.2336, 0.8334], ["O", 0.8423, 0.8214, 0.7897], ["Si", 0.99, 0.3273, 0.7884], ["Si", 0.7193, 0.2576, 0.3411], ["O", 0.4946, 0.421, 0.3466], ["O", 0.4795, 0.7048, 0.7483], ["O", 0.0886, 0.9027, 0.4897], ["O", 0.0082, 0.9358, 0.7232], ["O", 0.8548, 0.9343, 0.5486], ["O", 0.9999, 0.8007, 0.2371], ["O", 0.7423, 0.2712, 0.6059], ["Si", 0.849, 0.8473, 0.8458], ["O", 0.3702, 0.718, 0.2561], ["Hf", 0.4482, 0.2787, 0.6069], ["O", 0.2081, 0.3698, 0.5078], ["Si", 0.0258, 0.9042, 0.3664], ["O", 0.0745, 0.6669, 0.8553], ["O", 0.4429, 0.9465, 0.289], ["Si", 0.4591, 0.6549, 0.2619], ["Si", 0.7889, 0.134, 0.7393], ["Si", 0.6626, 0.9371, 0.432], ["O", 0.2601, 0.3717, 0.3452], ["O", 0.3267, 0.6794, 0.4226], ["O", 0.4213, 0.7634, 0.5551], ["O", 0.1212, 0.1709, 0.6893], ["O", 0.3484, 0.2981, 0.5556], ["Si", 0.1532, 0.6118, 0.8243], ["O", 0.9268, 0.9875, 0.6457], ["O", 0.7631, 0.9562, 0.3054], ["O", 0.9126, 0.5367, 0.3877], ["Si", 0.045, 0.3273, 0.6111], ["O", 0.2821, 0.8594, 0.5907], ["Si", 0.6116, 0.148, 0.5844], ["Si", 0.7431, 0.4676, 0.8579], ["O", 0.8826, 0.9913, 0.8552], ["Si", 0.0919, 0.012, 0.4561], ["O", 0.2374, 0.8541, 0.7052], ["O", 0.6284, 0.0716, 0.5405], ["O", 0.5983, 0.6178, 0.8035], ["Si", 0.8781, 0.012, 0.4998], ["O", 0.3918, 0.9301, 0.5085], ["O", 0.0874, 0.8838, 0.3197], ["Si", 0.0519, 0.0213, 0.6757], ["O", 0.5618, 0.1526, 0.2363], ["O", 0.7381, 0.9576, 0.4805], ["Si", 0.3295, 0.802, 0.2876], ["O", 0.6206, 0.7274, 0.5528], ["O", 0.7124, 0.9852, 0.6385], ["O", 0.026, 0.428, 0.5799], ["O", 0.9801, 0.6984, 0.6441], ["Si", 0.617, 0.4146, 0.3609], ["O", 0.1424, 0.7192, 0.4031], ["O", 0.6499, 0.4177, 0.4159], ["Si", 0.4054, 0.4818, 0.3514], ["Si", 0.1107, 0.2443, 0.481], ["O", 0.8327, 0.4671, 0.6723], ["Si", 0.7575, 0.4047, 0.6233], ["O", 0.045, 0.6161, 0.717], ["O", 0.9455, 0.9759, 0.4579], ["O", 0.5199, 0.1946, 0.5663], ["Si", 0.4707, 0.6683, 0.5404], ["O", 0.1863, 0.6789, 0.5256], ["Si", 0.7073, 0.9109, 0.2543], ["O", 0.8275, 0.7413, 0.5061], ["O", 0.2746, 0.6629, 0.7004], ["Si", 0.7686, 0.7815, 0.5511], ["O", 0.1316, 0.9997, 0.4033], ["Si", 0.4826, 0.5823, 0.7687], ["O", 0.8461, 0.5827, 0.8249], ["O", 0.0605, 0.3542, 0.6668], ["Si", 0.5352, 0.04, 0.4942], ["O", 0.4191, 0.4014, 0.641], ["O", 0.8397, 0.3825, 0.3167], ["O", 0.7173, 0.7573, 0.8732], ["O", 0.1287, 0.9756, 0.6439], ["O", 0.5452, 0.0509, 0.6287], ["Hf", 0.0062, 0.5363, 0.5354], ["O", 0.4252, 0.5497, 0.2213], ["O", 0.4442, 0.6235, 0.6621], ["Si", 0.9791, 0.7127, 0.8332], ["O", 0.5007, 0.5075, 0.7262], ["O", 0.6003, 0.2829, 0.3395], ["O", 0.7602, 0.2561, 0.3946], ["O", 0.7415, 0.0955, 0.8735], ["O", 0.9533, 0.1788, 0.3396], ["Si", 0.935, 0.8078, 0.7522], ["O", 0.4322, 0.547, 0.402], ["Si", 0.4237, 0.7139, 0.6975], ["O", 0.8067, 0.7218, 0.5952], ["O", 0.6403, 0.9903, 0.2379], ["Si", 0.8397, 0.0907, 0.8368], ["O", 0.4689, 0.5868, 0.8804], ["O", 0.6747, 0.1297, 0.3124], ["O", 0.9739, 0.1618, 0.5074], ["O", 0.3845, 0.5326, 0.5636], ["Si", 0.9266, 0.6095, 0.691], ["Si", 0.97, 0.767, 0.5019], ["O", 0.8608, 0.5153, 0.9066], ["H", 0.5322, 0.2027, 0.2515], ["H", 0.9964, 0.7563, 0.2088], ["H", 0.8719, 0.9048, 0.2247], ["H", 0.3518, 0.469, 0.2262], ["H", 0.8459, 0.4374, 0.9218], ["H", 0.7214, 0.1619, 0.8675], ["H", 0.1588, 0.3349, 0.8691], ["H", 0.9476, 0.557, 0.894]]}, "structure_after_r2scan": {"lattice_angstrom": [[12.271, 0.0, 0.0], [-6.135, 10.627, 0.0], [0.0, 0.0, 28.655]], "sites_fractional": [["Mo", 0.2334, 0.7098, 0.0583], ["Te", 0.8998, 0.3758, 0.9973], ["Te", 0.9002, 0.3765, 0.1201], ["Mo", 0.4003, 0.0451, 0.0576], ["Te", 0.0675, 0.7096, 0.995], ["Te", 0.0671, 0.7118, 0.1205], ["Mo", 0.2327, 0.2098, 0.0573], ["Te", 0.9, 0.8781, 0.9953], ["Te", 0.9039, 0.8792, 0.1194], ["Mo", 0.4016, 0.5455, 0.0582], ["Te", 0.067, 0.2107, 0.9944], ["Te", 0.068, 0.211, 0.1208], ["Mo", 0.5682, 0.8779, 0.0584], ["Te", 0.2356, 0.5451, 0.995], ["Te", 0.2343, 0.5437, 0.1209], ["Mo", 0.5668, 0.3768, 0.0583], ["Te", 0.2346, 0.0446, 0.994], ["Te", 0.234, 0.0444, 0.1203], ["Mo", 0.7329, 0.7118, 0.0587], ["Te", 0.4012, 0.3782, 0.995], ["Te", 0.3992, 0.376, 0.1203], ["Mo", 0.9009, 0.0464, 0.0579], ["Te", 0.5679, 0.712, 0.9953], ["Te", 0.5674, 0.712, 0.1215], ["Mo", 0.7307, 0.208, 0.058], ["Te", 0.4007, 0.877, 0.9955], ["Te", 0.4007, 0.8785, 0.1208], ["Mo", 0.8999, 0.5456, 0.0584], ["Te", 0.5667, 0.2113, 0.9946], ["Te", 0.5661, 0.2103, 0.1207], ["Mo", 0.0694, 0.878, 0.057], ["Te", 0.7317, 0.5457, 0.9967], ["Te", 0.7329, 0.5444, 0.1214], ["Mo", 0.0699, 0.3774, 0.0578], ["Te", 0.7329, 0.0432, 0.9949], ["Te", 0.7343, 0.0449, 0.1211], ["O", 0.0675, 0.2802, 0.4319], ["O", 0.3469, 0.4975, 0.7997], ["O", 0.7532, 0.0054, 0.3924], ["O", 0.122, 0.5049, 0.3674], ["Hf", 0.0818, 0.327, 0.368], ["Hf", 0.7131, 0.3196, 0.4495], ["Si", 0.5994, 0.6083, 0.8591], ["Si", 0.8579, 0.5104, 0.3339], ["O", 0.21, 0.7032, 0.7812], ["O", 0.2357, 0.3835, 0.8808], ["O", 0.2634, 0.4087, 0.7025], ["O", 0.9144, 0.1794, 0.6073], ["O", 0.9189, 0.944, 0.3568], ["O", 0.8421, 0.5121, 0.584], ["O", 0.6465, 0.0795, 0.7119], ["O", 0.0744, 0.3002, 0.7556], ["Si", 0.8441, 0.0207, 0.3489], ["O", 0.9908, 0.716, 0.5531], ["O", 0.2535, 0.6007, 0.8558], ["O", 0.5652, 0.7835, 0.4133], ["Si", 0.2121, 0.6503, 0.3831], ["Si", 0.4015, 0.4776, 0.6798], ["Si", 0.8518, 0.0675, 0.6456], ["Si", 0.5922, 0.9889, 0.6659], ["O", 0.588, 0.7477, 0.2628], ["O", 0.7023, 0.3254, 0.8507], ["Si", 0.0535, 0.7643, 0.2823], ["O", 0.4123, 0.5729, 0.3148], ["O", 0.7949, 0.9106, 0.217], ["O", 0.8506, 0.2749, 0.7585], ["O", 0.5651, 0.174, 0.4751], ["Si", 0.2725, 0.3753, 0.5571], ["O", 0.1578, 0.1459, 0.4739], ["Hf", 0.2643, 0.9468, 0.646], ["Si", 0.3235, 0.5154, 0.8543], ["O", 0.9473, 0.8063, 0.8645], ["Si", 0.4385, 0.6583, 0.4309], ["O", 0.6409, 0.5071, 0.8754], ["O", 0.453, 0.6427, 0.4852], ["O", 0.7281, 0.5153, 0.3335], ["O", 0.4826, 0.8525, 0.6809], ["O", 0.1629, 0.3267, 0.5964], ["O", 0.289, 0.74, 0.3404], ["O", 0.0274, 0.7831, 0.7834], ["O", 0.8671, 0.4095, 0.4914], ["Si", 0.1202, 0.2995, 0.7028], ["Si", 0.5655, 0.0416, 0.269], ["Si", 0.305, 0.799, 0.5444], ["O", 0.5551, 0.9759, 0.4476], ["O", 0.3681, 0.127, 0.6497], ["O", 0.9695, 0.6236, 0.3051], ["Si", 0.1853, 0.7098, 0.7257], ["O", 0.9393, 0.7561, 0.3943], ["O", 0.8687, 0.1203, 0.6989], ["O", 0.856, 0.6715, 0.7207], ["O", 0.7698, 0.0443, 0.7835], ["O", 0.1886, 0.7833, 0.2669], ["O", 0.6186, 0.3969, 0.6221], ["O", 0.0435, 0.4661, 0.8073], ["O", 0.9581, 0.6509, 0.4698], ["Si", 0.9826, 0.6598, 0.4135], ["Si", 0.8934, 0.6634, 0.5974], ["O", 0.9512, 0.2281, 0.8328], ["O", 0.8337, 0.8154, 0.7889], ["Si", 0.9809, 0.3228, 0.7883], ["Si", 0.7049, 0.2451, 0.3411], ["O", 0.4831, 0.4121, 0.3469], ["O", 0.4727, 0.6982, 0.7478], ["O", 0.076, 0.8954, 0.4907], ["O", 0.9968, 0.9281, 0.7217], ["O", 0.842, 0.925, 0.5489], ["O", 0.9813, 0.7817, 0.2381], ["O", 0.7306, 0.2635, 0.6058], ["Si", 0.8414, 0.8423, 0.8452], ["O", 0.3533, 0.7045, 0.2574], ["Hf", 0.4367, 0.271, 0.607], ["O", 0.1929, 0.3598, 0.5087], ["Si", 0.0117, 0.8915, 0.3671], ["O", 0.0707, 0.6655, 0.8544], ["O", 0.4297, 0.9357, 0.2892], ["Si", 0.4416, 0.6414, 0.2644], ["Si", 0.7803, 0.1304, 0.7388], ["Si", 0.649, 0.9272, 0.4317], ["O", 0.2456, 0.3544, 0.3503], ["O", 0.3124, 0.6661, 0.4225], ["O", 0.4096, 0.7555, 0.556], ["O", 0.1099, 0.1644, 0.6886], ["O", 0.3348, 0.2882, 0.5556], ["Si", 0.1472, 0.6076, 0.8242], ["O", 0.9162, 0.9815, 0.6445], ["O", 0.7568, 0.9514, 0.3049], ["O", 0.8976, 0.5233, 0.3898], ["Si", 0.0343, 0.3221, 0.6116], ["O", 0.2706, 0.8523, 0.5908], ["Si", 0.5995, 0.1406, 0.5843], ["Si", 0.7417, 0.464, 0.8577], ["O", 0.8719, 0.9855, 0.8538], ["Si", 0.0783, 0.0029, 0.4561], ["O", 0.227, 0.8471, 0.7046], ["O", 0.6169, 0.0637, 0.5407], ["O", 0.5906, 0.608, 0.8029], ["Si", 0.8633, 0.001, 0.4998], ["O", 0.3807, 0.9222, 0.5088], ["O", 0.0718, 0.87, 0.3205], ["Si", 0.0406, 0.0146, 0.6749], ["O", 0.5513, 0.1385, 0.2348], ["O", 0.7231, 0.944, 0.4804], ["Si", 0.3156, 0.7919, 0.2879], ["O", 0.6083, 0.7177, 0.5538], ["O", 0.7021, 0.9804, 0.6376], ["O", 0.015, 0.4227, 0.5803], ["O", 0.9717, 0.6902, 0.6441], ["Si", 0.6046, 0.4039, 0.3611], ["O", 0.1279, 0.7068, 0.4048], ["O", 0.6371, 0.4068, 0.4162], ["Si", 0.3904, 0.4683, 0.3534], ["Si", 0.095, 0.2358, 0.4813], ["O", 0.8225, 0.4599, 0.6721], ["Si", 0.7464, 0.3972, 0.6234], ["O", 0.0366, 0.6083, 0.7167], ["O", 0.9313, 0.9652, 0.4581], ["O", 0.5078, 0.1871, 0.566], ["Si", 0.459, 0.6608, 0.5409], ["O", 0.1754, 0.6724, 0.5256], ["Si", 0.6922, 0.8943, 0.2557], ["O", 0.8151, 0.7314, 0.5071], ["O", 0.2667, 0.6576, 0.6996], ["Si", 0.7564, 0.7722, 0.552], ["O", 0.1182, 0.9876, 0.4038], ["Si", 0.4748, 0.575, 0.7686], ["O", 0.8424, 0.5808, 0.8245], ["O", 0.0487, 0.3484, 0.6672], ["Si", 0.5239, 0.0326, 0.4943], ["O", 0.4098, 0.3964, 0.6399], ["O", 0.8275, 0.3704, 0.3178], ["O", 0.7103, 0.7499, 0.872], ["O", 0.1178, 0.9688, 0.643], ["O", 0.533, 0.0438, 0.6286], ["Hf", 0.9947, 0.5297, 0.5353], ["O", 0.4156, 0.5412, 0.2232], ["O", 0.4357, 0.6182, 0.6614], ["Si", 0.9749, 0.711, 0.8327], ["O", 0.49, 0.4997, 0.7254], ["O", 0.5872, 0.2721, 0.3398], ["O", 0.745, 0.2431, 0.395], ["O", 0.729, 0.0884, 0.8721], ["O", 0.9432, 0.1692, 0.3411], ["Si", 0.9261, 0.8013, 0.7518], ["O", 0.422, 0.5356, 0.4039], ["Si", 0.4158, 0.708, 0.6975], ["O", 0.7963, 0.714, 0.5961], ["O", 0.6254, 0.9733, 0.2387], ["Si", 0.8286, 0.0851, 0.8363], ["O", 0.4625, 0.5793, 0.8796], ["O", 0.6608, 0.1177, 0.3123], ["O", 0.9579, 0.1511, 0.5073], ["O", 0.3725, 0.5239, 0.5631], ["Si", 0.9175, 0.6019, 0.6914], ["Si", 0.9585, 0.7592, 0.5028], ["O", 0.8578, 0.5114, 0.9055], ["H", 0.5166, 0.1872, 0.2474], ["H", 0.9952, 0.7559, 0.2078], ["H", 0.8445, 0.8708, 0.2225], ["H", 0.3329, 0.4965, 0.2096], ["H", 0.8485, 0.4395, 0.9241], ["H", 0.7109, 0.1565, 0.867], ["H", 0.1499, 0.3299, 0.8709], ["H", 0.9453, 0.556, 0.894]]}, "definitions": "The barrier for holes is the channel's valence edge less the insulator's, and that for electrons is the insulator's conduction edge less the channel's. By our own rule, the glass's valence edge passes over one filled level for every 20 anions, which in oxides usually puts it 0.2 to 0.7 eV under the highest, and with nitrogen can put it further. Its conduction edge passes over up to as many empty levels that are spread over fewer than ten atoms.", "run_times": ["r²SCAN and HSE06 on the channel in our DFT code, 2 runs (3 to 12 atoms): 17 to 235 s each on 16 vCPUs (AMD EPYC, Intel Xeon).", "melt, quench and vibrations of the glass with PET-MAD, 6 runs (114 atoms): 2,569 to 2,647 s each on 4 vCPUs (AMD EPYC).", "r²SCAN relaxation of the glass in our DFT code, 6 runs (114 atoms): 123 to 323 s each on 16 vCPUs (AMD EPYC, Intel Xeon).", "levels of the glass in our DFT code, once with HSE06 and twice with dielectric-dependent PBE0, 6 runs (114 atoms): 223 to 369 s each on 16 vCPUs (AMD EPYC, Intel Xeon).", "melt and quench of the film with PET-MAD, 16 runs (168 atoms): 1,228 to 3,355 s each on 4 vCPUs (AMD EPYC, Intel Xeon).", "relaxation of the sheet on the film with PET-MAD and D3, 16 runs (204 atoms): 530 to 1,029 s each on 4 vCPUs (AMD EPYC, Intel Xeon).", "r²SCAN+rVV10 relaxation of the stack in our DFT code, 16 runs (204 atoms): 97 to 325 s each on 16 vCPUs (AMD EPYC, Intel Xeon)."]}